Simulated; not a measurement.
{"formula": "InP", "space_group": "F-43m", "property": "a dopant's or impurity's charge states, levels and formation energy", "of": {"defect": "Y on In's site"}, "series": ["Guests on In's site in InP (F-43m)", "Y on In's site in different crystals"], "results": {"r²SCAN+rVV10": {"method": {"name": "r²SCAN+rVV10 supercell at one k-point, searched from several starting structures in PBEsol, corrected for its size, and set against HSE06's band edges, with the energies of the states that are stable or nearly so from a larger supercell of 128 atoms at four k-points", "program": "VASP 6.6.1 for the supercells and the alignment of the band edges, and our DFT code for the host's permittivities, gap in HSE06 and competing phases, with our own scripts for the search, the relaxations and the size correction", "known_error": "As it's run here, against 16 measured levels of s and p elements on a site (12 in Si or Ge), this method was 0.09 eV off on average, or 7% of the gap (34% at worst), where guessing mid-gap is 31% off. That passed our mark. It gave no value for 2 more. The tests of the method as it's run here weren't blind: the calculation, and our rules for which values count, were refined after results on those cases had been seen, though nothing was fitted to them. Formation energies were checked only for 8 interstitial 3d metals in Si, and were 0.43 eV (16%) from measured ones on average, and mostly too low.", "formation_energies": "They are VASP's, all lowered by 0.01 eV, which is our DFT code's difference from it on single points at a charge of 0, each with its own elements. That is because VASP's PAW files here are lighter."}, "values": {"host_band_gap_in_HSE06_eV": 1.42, "stable_charges": [0], "transition_levels": [], "formation_energy_with_fermi_level_at_valence_band_top_eV": {"0": 1.72}, "formation_energy_with_fermi_level_in_mid_gap_eV": 1.72, "growth_for_these_energies": {"favours_the_defect": "most", "chemical_potentials_from_elements_at_0_K_eV": {"Y": -3.73, "In": -0.66}, "in_equilibrium_with": ["solid YP from the Materials Project"]}}, "bader_charges": {"method": "Bader's partition of r²SCAN+rVV10's density in our DFT code, on VASP's structures and spins, in units of e. They are usually much smaller than formal charges.", "by_the_cell's_charge": {"0": {"guest": 1.85, "atom_that_it_replaces": 0.97, "nearest_neighbours": [{"element": "P", "count": 4, "mean_charge": -1.19, "in_the_perfect_crystal": -0.97}]}}}, "second_code": {"method": "Our DFT code repeated the stable states in r²SCAN+rVV10 as single points on VASP's structures and spins, with its own PAW files and its own energies of the elements. It then searched each for a lower electronic state, with the spin free and the atoms held. The structures, the band edges, any change in a larger supercell and any hydrogen-like estimate are taken from the first calculation, so those aren't checked.", "formation_energy_from_the_elements_in_mid_gap": {"VASP_eV": -1.34, "dft_eV": -1.35, "difference_as_percent": -0.6}, "search_by_charge": {"0": "It found no state more than 0.05 eV lower."}}}, "HSE06": {"method": {"name": "HSE06 supercell at one k-point, with the atoms relaxed from where r²SCAN+rVV10 left them after a search in PBEsol, and corrected for its size, with r²SCAN+rVV10's changes of energy in a larger supercell of 128 atoms at four k-points", "program": "Our DFT code, after the semilocal runs in VASP 6.6.1, with our own scripts for the search, the relaxations and the size correction", "known_error": "As it's run here, against 18 measured levels of s and p elements on a site (13 in Si or Ge), this method was 0.08 eV off on average, or 9% of the gap (36% at worst), and mostly too high, where guessing mid-gap is 32% off. That passed our mark. The tests of the method as it's run here weren't blind: the calculation, and our rules for which values count, were refined after results on those cases had been seen, though nothing was fitted to them."}, "values": {"host_band_gap_eV": 1.42, "stable_charges": [0], "transition_levels": []}}, "DD-RSH-CAM": {"method": {"name": "DD-RSH-CAM supercell at one k-point, with the atoms relaxed from where r²SCAN+rVV10 left them after a search in PBEsol, and corrected for its size, with r²SCAN+rVV10's changes of energy in a larger supercell of 128 atoms at four k-points", "program": "Our DFT code, after the semilocal runs in VASP 6.6.1, with our own scripts for the search, the relaxations and the size correction", "known_error": "As it's run here, against 16 measured levels of s and p elements on a site (13 in Si or Ge), this method was 0.10 eV off on average, or 10% of the gap (42% at worst), and mostly too high, where guessing mid-gap is 31% off. That passed our mark. It gave no value for 2 more. The tests of the method as it's run here weren't blind: the calculation, and our rules for which values count, were refined after results on those cases had been seen, though nothing was fitted to them."}, "values": {"host_band_gap_eV": 1.45, "stable_charges": [0], "transition_levels": []}}}, "formation_energy_from_the_elements_in_mid_gap": {"about": "The guest comes from its element at 0 K, and any atom that it replaces returns to its own, so no compound limits their chemical potentials. The Fermi level is in the middle of HSE06's gap, and each method has its own lowest charge there. The elements have r²SCAN's structures and magnetic orders in each method, but for weak moments and moves worth under 0.05 eV, and any change that r²SCAN found in a larger supercell is added in each. Unless it's noted otherwise, the r²SCAN and rev-vdW-DF2 values are VASP's, shifted by our DFT code's difference from it on single points in r²SCAN. The HSE06 value comes from the same code and supercells as its levels, with no dispersion forces. The rev-vdW-DF2 value comes from single points in VASP on r²SCAN's structures and spins, at each charge within 0.5 eV of the lowest in r²SCAN. HSE06's and rev-vdW-DF2's formation energies haven't been checked against measurements. HSE06's value rests on elemental Y, and a hybrid is poorly suited to a metal with partly filled d bands.", "r²SCAN+rVV10": {"program": "VASP, shifted towards our DFT code", "charge": 0, "energy_eV": -1.35}, "HSE06": {"program": "our DFT code", "charge": 0, "energy_eV": -1.38, "by_charge_with_fermi_level_at_valence_band_top_eV": {"0": -1.38}}, "rev-vdW-DF2": {"program": "VASP, shifted towards our DFT code", "charge": 0, "energy_eV": -1.25}, "agreement": {"on_the_sign": "they agree", "spread_eV": 0.13, "spread_as_percent_of_the_mean_size": 10}}, "explaining_quantities": {"about": "These are for the first supercell, and the charges that came out stable, except those whose energy is only an estimate. Each functional relaxes from the last one's structure, and stops once it's predicted to gain under 8 meV more (16 in r²SCAN, after its first step), so distances may be a few hundredths of an Å off its own minimum, or still the last one's. One k-point can split bonds that should be equal, by as much as 6% for a soft centre in a narrow gap, and so a splitting of that size doesn't show a real distortion. A guest's move off its site may be false too. Orbitals are Kohn–Sham ones at the supercell's one k-point, which misses the band edges, and count from that functional's own valence-band top with no correction for the cell's charge, so they aren't transition levels. The nearest atoms needn't all be bonded.", "host_band_edges_on_r²SCAN+rVV10's_structure_with_the_mean_potentials_aligned": {"r²SCAN+rVV10": {"valence_band_top_eV": 0.0, "conduction_band_bottom_eV": 1.06}, "HSE06": {"valence_band_top_eV": -0.24, "conduction_band_bottom_eV": 1.18}}, "host_static_permittivity_in_r²SCAN_principal_values": [12.5, 12.5, 12.5], "r²SCAN+rVV10": {"moments_and_shares": "within VASP's atomic spheres", "nearest_atoms_of_the_replaced_atom_Å": {"P": [2.54, 2.55, 2.55, 2.55]}, "by_charge": {"0": {"nearest_atoms_Å": {"P": [2.67, 2.67, 2.69, 2.69]}, "largest_move_of_a_host_atom_Å": 0.2, "the_cell's_moment_μB": 0, "highest_filled_orbital": {"eV": -0.14, "percent_on_the_guest": 3}, "lowest_empty_orbital": {"eV": 2.13, "percent_on_the_guest": 3}}}}, "HSE06": {"moments_and_shares": "Hirshfeld's and Voronoi's, in our DFT code", "nearest_atoms_of_the_replaced_atom_Å": {"P": [2.54, 2.55, 2.55, 2.55]}, "by_charge": {"0": {"nearest_atoms_Å": {"P": [2.64, 2.65, 2.66, 2.67]}, "largest_move_of_a_host_atom_Å": 0.16, "the_cell's_moment_μB": 0, "highest_filled_orbital": {"eV": -0.21, "percent_on_the_guest": 2}, "lowest_empty_orbital": {"eV": 2.57, "percent_on_the_guest": 3}}}}, "DD-RSH-CAM": {"moments_and_shares": "Hirshfeld's and Voronoi's, in our DFT code", "nearest_atoms_of_the_replaced_atom_Å": {"P": [2.54, 2.55, 2.55, 2.55]}, "by_charge": {"0": {"nearest_atoms_Å": {"P": [2.63, 2.63, 2.65, 2.66]}, "largest_move_of_a_host_atom_Å": 0.15, "the_cell's_moment_μB": 0, "highest_filled_orbital": {"eV": -0.21, "percent_on_the_guest": 1}, "lowest_empty_orbital": {"eV": 2.65, "percent_on_the_guest": 3}}}}}, "structure": {"host": {"relaxed_in": "r²SCAN+rVV10", "relaxed_by": "our DFT code", "cell": {"a": 5.886}, "sites": [["In", "4a", 0, 0, 0], ["P", "4c", 0.25, 0.25, 0.25]], "starting_structure": "a measured one from the Crystallography Open Database"}, "defect_in_r²SCAN+rVV10": {"supercell_vectors_Å": [[-8.829, 0.0, 8.829], [0.0, 8.829, 8.829], [-8.829, 8.829, 0.0]], "the_16_nearest_atoms_from_the_guest_by_charge_Å": {"0": [["P", -1.61, -1.44, 1.56], ["P", 1.57, -1.44, -1.61], ["P", 1.49, 1.67, 1.49], ["P", -1.51, 1.64, -1.51], ["In", -0.03, -2.84, 2.97], ["In", 2.97, -2.84, -0.03], ["In", -0.01, -2.84, -3.01], ["In", -3.01, -2.84, -0.02], ["In", 2.94, 0.16, 2.94], ["In", -2.97, 0.16, -2.97], ["In", -2.99, 0.15, 2.95], ["In", 2.95, 0.15, -2.99], ["In", -0.03, 3.09, 2.93], ["In", 2.93, 3.09, -0.03], ["In", -2.96, 3.09, -0.01], ["In", -0.01, 3.09, -2.96]]}}}, "notes": {"on all the methods": ["Charges from +2 to −2 were calculated, in a supercell of 54 atoms whose images lie 12.5 Å apart. There, at one mean-value k-point, away from Γ, VASP relaxed 21 defect structures with PBEsol, and then, with r²SCAN+rVV10, the best at each charge that the defect held. A relaxation stops, often at its first step in the second functional, once it is predicted to gain under 4 meV more in the first or 8 meV in the second (16 after its first step), and that gain is counted. One that runs out of steps may have up to 50 meV left. The size correction (after Kumagai and Oba) uses a static permittivity of 12.5. Of the structures in PBEsol, 4 began from random distortions, at a charge of 0. Where PBEsol left other forms near the best there, the lowest few were relaxed in r²SCAN+rVV10 too. That stage found no clearly lower state that is counted.", "An electron that might trap itself beside it wasn't sought.", "Only the nearest neighbours are listed, so longer bonds may be left out.", "Every value leaves out spin–orbit coupling, which in r²SCAN+rVV10 narrows the host's gap by 0.03 eV (3%).", "The host was relaxed with its symmetry kept. On a coarser k-mesh that both codes took, VASP's gap with the supercell's PAW files differs from our DFT code's in HSE06 by −0.004 eV (−0.2%), and in DD-RSH-CAM by −0.016 eV (−1.1%).", "DD-RSH-CAM's share of exact exchange comes from the electronic permittivity in r²SCAN, and wasn't made self-consistent. Fitted to the screening in the random-phase approximation on r²SCAN's bands, its inverse range is 1.20 Å⁻¹.", "The search can still miss a lower structure. In 91 settled defects of a random sample, twelve further random starting structures at each charge that they held lowered the least energy at some Fermi level by over 0.1 eV in 11, in r²SCAN's first supercell. The median of those falls was 0.4 eV (17% of the gap), and the largest 1.9 eV. Counting unstable charges too, 27 of 424 states fell by over 0.1 eV. This record's values include no such further random structures.", "To scale any error here, 0.1 eV is 7.1% of this crystal's gap in HSE06. The tests and other runs of ours that the methods' notes cite mostly used earlier builds of the programs."], "on r²SCAN+rVV10": ["Aligned by the mean electrostatic potential, HSE06's valence-band top lies 0.24 eV below r²SCAN+rVV10's, and its conduction-band bottom 0.12 eV above r²SCAN+rVV10's, whose gap is 1.06 eV with the supercell's settings. Unless it is said below, a deep level stays put while those edges move, so its depth changes by that edge's shift.", "With r²SCAN+rVV10, VASP also relaxed the states that are stable or nearly so in a larger supercell, of 128 atoms whose images lie 16.6 Å apart, and corrected them likewise. That changed their energies by 0.00 eV at 0. In that cell they and the perfect crystal were last relaxed with four k-points in place of one, which by itself changed their energies by up to 0.01 eV. The results include those changes, while the structures are the first cell's. Any other charge takes the change of the nearest one that was repeated. Counting from the valence-band top, the first cell alone gave no level in the gap.", "The defect is neutral at every Fermi level, with no level in the gap.", "At a charge of 0, it has 4 P at 2.67 to 2.69 Å, where In had 4 P at 2.55 Å.", "With the Fermi level at the valence-band top, the formation energy is 3.05 eV at a charge of +2. By these runs that charge is never stable, and in a larger cell the defect may not keep it.", "The chemical potentials rest on energies at 0 K in r²SCAN+rVV10, by our DFT code, of the elements, the host and any competing phases, each relaxed within its symmetry and searched for lower magnetic states in small cells. Those phases were picked from lists of known and predicted crystals by earlier calculations and learned potentials' estimates, so one may have been missed. Unmeasured cells that seem to be only the host with a little of the guest weren't counted.", "The formation energy depends only on the difference between the two chemical potentials, and other pairs may give the same."], "on HSE06": ["Our DFT code then relaxed the perfect cell and two of the defect's structures in HSE06, on the same lattice but without dispersion forces. The perfect cell's atoms hardly moved. The valence-band top is the perfect cell's highest level, moved by HSE06's step from its k-point to the true top, and the gap of 1.4 eV is HSE06's by our DFT code.", "At each structure's end our DFT code searched for a lower electronic state, with the net spin free. The atoms were held in that search, so it can miss a state that is lower only once they have moved. For the states that count it found none more than 0.03 eV lower.", "With r²SCAN+rVV10, VASP also relaxed the states that are stable or nearly so in a larger supercell, of 128 atoms whose images lie 16.6 Å apart, and corrected them likewise. That changed their energies by 0.00 eV at 0. In that cell they and the perfect crystal were last relaxed with four k-points in place of one, which by itself changed their energies by up to 0.01 eV. HSE06 wasn't run in that cell, and its energies at those charges are given the same changes. Any other charge takes the change of the nearest one that was repeated.", "The defect is neutral at every Fermi level, with no level found in the gap. No positive state was found to be stable in the gap. No negative state was found to be stable in the gap.", "Counting from the valence-band top, the study from r²SCAN+rVV10's energies, in the same gap, has no level in the gap.", "At a charge of 0, it has 4 P at 2.65 Å, where In had 4 P at 2.55 Å.", "The defect's own relaxation in HSE06 gained 0.06 eV at +2 and 0.01 eV at 0."], "on DD-RSH-CAM": ["Our DFT code then relaxed the perfect cell and two of the defect's structures in DD-RSH-CAM, on the same lattice but without dispersion forces. The perfect cell's atoms hardly moved. The valence-band top is the perfect cell's highest level, moved by DD-RSH-CAM's step from its k-point to the true top, and the gap of 1.5 eV is DD-RSH-CAM's by our DFT code. DD-RSH-CAM's share of exact exchange falls from 100% at short range to 10% at long range, which is the inverse of the crystal's electronic permittivity, and is half way between at 0.4 Å.", "At each structure's end our DFT code searched for a lower electronic state, with the net spin free. The atoms were held in that search, so it can miss a state that is lower only once they have moved. For the states that count it found none more than 0.03 eV lower.", "With r²SCAN+rVV10, VASP also relaxed the states that are stable or nearly so in a larger supercell, of 128 atoms whose images lie 16.6 Å apart, and corrected them likewise. That changed their energies by 0.00 eV at 0. In that cell they and the perfect crystal were last relaxed with four k-points in place of one, which by itself changed their energies by up to 0.01 eV. DD-RSH-CAM wasn't run in that cell, and its energies at those charges are given the same changes. Any other charge takes the change of the nearest one that was repeated.", "The defect is neutral at every Fermi level, with no level found in the gap. No positive state was found to be stable in the gap. No negative state was found to be stable in the gap.", "Counting from the valence-band top, the study from r²SCAN+rVV10's energies, in HSE06's gap of 1.4 eV, has no level in the gap.", "At a charge of 0, it has 4 P at 2.64 Å, where In had 4 P at 2.55 Å.", "The defect's own relaxation in DD-RSH-CAM gained 0.03 eV at +2 and 0.01 eV at 0."]}, "run_times": ["HSE06 single point, with a search for lower states, in our DFT code (54 atoms): 12 s on one H200.", "HSE06 relaxation, with a search for lower states, in our DFT code, 3 runs (54 atoms): 12 to 23 s each on one H200.", "HSE06 band edges of the host in our DFT code (2 atoms): 5 s on 16 vCPUs (AMD EPYC).", "DD-RSH-CAM single point, with a search for lower states, in our DFT code (54 atoms): 19 s on one H200.", "DD-RSH-CAM relaxation, with a search for lower states, in our DFT code, 3 runs (54 atoms): 14 to 23 s each on one H200.", "DD-RSH-CAM band edges of the host in our DFT code (2 atoms): 6 s on 16 vCPUs (AMD EPYC).", "HSE06 single point of a reference in our DFT code, 2 runs (1 to 2 atoms): 15 to 20 s each on 8 vCPUs (AMD EPYC).", "r²SCAN+rVV10 single point, with a search for lower states, in our DFT code, 2 runs (54 atoms): 32 to 41 s each on 8 vCPUs (AMD EPYC).", "r²SCAN+rVV10 single point of a reference in our DFT code, 2 runs (1 to 2 atoms): 3 to 9 s each on 8 vCPUs (AMD EPYC)."]}